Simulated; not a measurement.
{"formula": "Cs3NpO2Cl4", "space_group": "C2/c", "property": "Mössbauer parameters", "of": {"nucleus": "237Np"}, "method": {"name": "r²SCAN", "program": "dft", "known_error": "In our tests its isomer shifts missed 6 measured ones by 6 mm/s on average, of a range of 92."}, "notes": ["The parameters are for atoms at rest. They are calculated with harder PAW data than usual. Velocities are for the γ ray of 59.54 keV. They are calculated without the U, on the structure and in the magnetic order that r²SCAN+U gave. The coupling is eQVzz, for the ground level's tabulated quadrupole moment Q of +3886 mb (Stone, IAEA, INDC(NDS)-0833, 2021).", "The isomer shift is against NpAl₂, from the density at the nucleus by a straight line that is fitted to the measured shifts of 6 sites. So few sites, of which only one is in a metal, make the known error itself unsure. The one of Np(VI) was missed by 16 mm/s when it was left out of the fit. We haven't compared this nucleus's calculated couplings with measured ones.", "Spin–orbit coupling is left out, which can move the gradients at and beside Np. In our tests it moved some heavy elements' by next to nothing, and Bi's in Bi₂Se₃ by over half.", "The gradients are those of the magnetic state, whose order, uneven filling of the orbitals or slight distortion can give a site a gradient or an asymmetry that the structure's symmetry forbids.", "The remaining notes are on the crystal's structure and ground state.", "The ground state's moments on neptunium are the spins alone, without the orbital moments that spin–orbit coupling brings. The real moments on neptunium, and their order, may be quite different, or they may vanish.", "With spin–orbit coupling a gap in r²SCAN+U is usually too narrow, so it needn't be nearer the real one than the gap without.", "r²SCAN+U can choose the wrong magnetic order, or give one to a crystal that really has none."], "caution": "The crystal's structure or ground state is in some doubt; see the notes after the results.", "values": {"sites": {"Np": {"isomer_shift_mm_per_s": -20, "quadrupole_coupling_mm_per_s": null}}}, "structure": {"cell": {"a": 15.743, "b": 7.305, "c": 12.835, "beta": 117.74}, "sites": [["Cs", "4e", 0, 0.0799, 0.25], ["Cs", "8f", 0.1521, 0.3126, 0.6286], ["Np", "4c", 0.25, 0.25, 0], ["O", "8f", 0.198, 0.1105, 0.8671], ["Cl", "8f", 0.0956, 0.1798, 0.0443], ["Cl", "8f", 0.1559, 0.4444, 0.367]], "relaxed_in": "r²SCAN+U (U = 1 eV on Np)", "starting_structure": "a measured one from the Crystallography Open Database"}, "ground_state": {"method": "r²SCAN+U", "program": "dft", "energy_above_hull_meV_per_atom": 0, "magnetic_order": "ferromagnetic", "kind_of_order_is_decided_in_this_method": false}, "notes_on_the_results": {"notes": ["At Np the calculation gives a quadrupole coupling eQVzz of +95.24 mm/s, from Vzz = +48.7 towards a neighbouring O and η = 0.04, with Vzz in 10²¹ V/m².", "No quadrupole coupling is given as a value, since the f shell may be partly filled, and this calculation can't be relied on for which of its orbitals are filled.", "No hyperfine field is given, since at Np it usually comes mostly from the 5f electrons' orbital moment, which needs spin–orbit coupling.", "The remaining notes are on the crystal's structure and ground state.", "The magnetic order is undecided, since the lowest states are too close to rank with confidence. The spins lie 7.3 Å or more apart and hardly couple, so they would be paramagnetic at all but the lowest temperatures.", "The electrons with a U may settle in several states, and this is the lowest that a search found in this cell."]}, "run_times": {"this_property": ["r²SCAN single point, 2 runs (20 atoms, spin-polarised): 22 s (24 k-points) and 41 s (60 k-points) on 16 vCPUs (AMD EPYC).", "r²SCAN single point with electric field gradients (20 atoms, 60 k-points, spin-polarised, 800 eV cutoff): 1.7 min on 16 vCPUs (AMD EPYC).", "Together these used 45 vCPU-minutes."]}}